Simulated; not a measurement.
{"formula": "Cs2Rb2HgP2", "space_group": "R-3m", "property": "refractive index and optical absorption", "method": {"name": "r²SCAN+rVV10 by independent particles, moved to HSE06's gap, without excitons, local fields, phonons or spin–orbit coupling", "program": "dft", "known_error": "In our tests on 54 crystals with direct gaps over 1.2 eV, it missed the refractive index measured below the gap by 3% on average, while Abbe numbers were about a quarter too high, and absorption near the edge was often only half the measured."}, "notes": ["If p, d or f levels of Hg form a band edge, spin–orbit coupling mixes them, which can brighten a weak or forbidden transition, though not one that parity forbids.", "The onsets share the error of HSE06's gap. In our tests on 150 semiconductors to which it gave 1 to 4 eV, HSE06 missed the measured gap by 0.3 eV on average, and was up to about 1 eV too narrow in ionic ones.", "The remaining notes are on the crystal's structure and ground state.", "Without spin–orbit coupling, a narrow gap in r²SCAN+rVV10 of a compound of Sb, Te, Hg or Tl can be too wide as well as too narrow."], "caution": "Some of these results are doubtful; see the notes after them.", "structure": {"cell": {"a": 6.069, "c": 27.254}, "sites": [["Cs", "6c", 0, 0, 0.3838], ["Rb", "6c", 0, 0, 0.2087], ["Hg", "3a", 0, 0, 0], ["P", "6c", 0, 0, 0.0878]], "relaxed_in": "r²SCAN+rVV10", "starting_structure": "a calculated one from the Open Quantum Materials Database"}, "values": {"refractive_index_at_long_wavelengths": 2.29, "electronic_permittivity": 5.26, "refractive_index_at_589_nm": 2.76, "refractive_index_at_589_nm_by_polarisation": {"across c": 2.45, "along c": 3.29}, "birefringence_at_long_wavelengths": 0.474, "birefringence_at_589_nm": 0.844, "abbe_number": null, "onset_of_direct_absorption_at_1_per_μm_eV": 2.31, "onset_above_band_gap_eV": 0.8, "onset_of_direct_absorption_at_10_per_μm_eV": 2.61, "direct_absorption_at_589_nm_per_μm": 0.41, "efficiency_of_an_ideal_solar_cell_0.5_μm_thick_by_direct_absorption_percent": 12.4}, "ground_state": {"method": "r²SCAN+rVV10", "program": "dft", "energy_above_hull_meV_per_atom": 10, "magnetic_order": "none"}, "notes_on_the_results": {"notes": ["Every transition is moved up by 0.45 eV, which makes the least direct gap 1.75 eV, as in HSE06. The band gap in HSE06 is 1.51 eV, and without phonons nothing is absorbed between the two.", "The transition across r²SCAN+rVV10's least direct gap, at Γ, is forbidden or nearly so: its Kane energy 2|p|²/m is under 0.01 eV. The first transition at that point whose mean Kane energy is 1 eV or more lies 0.75 eV higher.", "Direct absorption that is under 1 per μm, but can still matter in a thick piece, begins at the least direct gap of 1.75 eV.", "The polarisations' onsets lie close together: their spread, from where one reaches 1 per μm to where all do, is 0.02 eV.", "Up to 9 eV, the mean ε₂, smoothed by 0.1 eV, has 5 peaks, of which the lowest in energy and the most prominent are 12 at 2.8 eV, 5.4 at 3.5 eV, 5.8 at 4.5 eV and 6.6 at 6.5 eV.", "Light of 589 nm lies above the direct gap, so the index there is the real part of a complex one, which we haven't tested and which can change fast with the wavelength. The mean index rises by 0.9036 from 656 to 486 nm, for an Abbe number of 1.9, which doesn't count, since the crystal absorbs at or near those wavelengths.", "Sunlight (AM1.5G) offers 28.7 mA/cm² above the band gap of 1.51 eV, of which a film 500 nm thick on a mirror, with no reflection at its front, absorbs 11.4 by direct transitions. With only the radiative loss of a perfect absorber with that gap, a film's efficiency would be 12.4%."]}, "run_times": {"this_property": ["HSE06 single point with band energies (7 atoms, 49 k-points, bands at 3 k-points): 25 s on 16 vCPUs (Intel Xeon).", "r²SCAN+rVV10 single point with independent-particle optics (7 atoms, 64 k-points, 82 bands, k·p interpolation between the k-points): 38 s on 4 vCPUs (Intel Xeon).", "r²SCAN+rVV10 single point with independent-particle optics (7 atoms, 64 k-points, 1 k-point for the optics, 14 empty bands): 34 s on 4 vCPUs (Intel Xeon).", "Together these used 11 vCPU-minutes."]}}